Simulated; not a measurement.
{"formula": "Sr2Pt3AuSn4", "space_group": "P-4m2", "property": "electric field gradients and quadrupole couplings", "method": {"name": "r²SCAN", "program": "dft", "known_error": "These runs use's own PAW data, which differ from the ground state's."}, "notes": ["The gradients are for atoms at rest. Vzz is the tensor's principal value of largest size. A coupling is the size of eQVzz/h, for the isotope's tabulated quadrupole moment Q (Stone, IAEA, INDC(NDS)-0833, 2021). A site's number counts its element's sites in the structure's order.", "Spin–orbit coupling is left out, which can move the gradients at and beside Pt, Au and Sn. In our tests it moved some heavy elements' by next to nothing, and Bi's in Bi₂Se₃ by over half."], "structure": {"cell": {"a": 4.706, "c": 10.65}, "sites": [["Sr", "2g", 0, 0.5, 0.2452], ["Pt", "1a", 0, 0, 0], ["Pt", "2g", 0, 0.5, 0.6231], ["Au", "1b", 0.5, 0.5, 0], ["Sn", "1c", 0.5, 0.5, 0.5], ["Sn", "1d", 0, 0, 0.5], ["Sn", "2g", 0, 0.5, 0.8715]], "relaxed_in": "r²SCAN", "starting_structure": "a calculated one from the Alexandria database"}, "values": {"sites": {"Sr": {"Vzz_1e21_V_per_m2": 1.15, "asymmetry": 0.7, "isotope": "87Sr", "quadrupole_coupling_size_MHz": 8.48, "highest_NQR_line_MHz": 1.35}, "Pt1": {"Vzz_1e21_V_per_m2": 3.51, "asymmetry": 0.0}, "Pt2": {"Vzz_1e21_V_per_m2": -1.69, "asymmetry": 0.61}, "Au": {"Vzz_1e21_V_per_m2": 3.29, "asymmetry": 0.0, "Vzz_axis": "along c", "isotope": "197Au", "quadrupole_coupling_size_MHz": 43.5, "highest_NQR_line_MHz": 21.8}, "Sn1": {"Vzz_1e21_V_per_m2": -8.62, "asymmetry": 0.0}, "Sn2": {"Vzz_1e21_V_per_m2": -9.22, "asymmetry": 0.0}, "Sn3": {"Vzz_1e21_V_per_m2": 3.04, "asymmetry": 0.08}}}, "ground_state": {"method": "r²SCAN", "program": "dft", "energy_above_hull_meV_per_atom": 13, "magnetic_order": "none"}, "notes_on_the_results": {"notes": ["By Löwdin's projections in the DFT code, Au's d orbitals hold 9.64 electrons, and dxy + dx²−y² − (dxz + dyz)/2 − dz² is 0.00, with z along the axis of Vzz. These counts move charge from anions to cations, so they compare only between sites with like neighbours, and to about 0.03 electron. A positive imbalance makes Vzz more positive, but uneven p orbitals, which aren't counted, often outweigh it.", "The gradient at Pt1 and Pt2 is what is left of large parts that cancel.", "The gradient at Au is less sure than the known error says. Those of linear gold(I) were 11 to 38% too small, and those of square-planar gold(III) up to 1.9 mm/s off, most of all where the measured one is near zero.", "At Sr, Pt1, Pt2, Sn1, Sn2 and Sn3, a coarser mesh of k-points may change the gradient by up to a quarter, or by 0.04 × 10²¹ V/m² where it is small.", "We haven't compared a gradient at Pt1 and Pt2 with measurement, so the known error doesn't cover it."]}, "run_times": {"this_property": ["r²SCAN single point with electric field gradients (10 atoms, 1,620 k-points): 94 s on 4 vCPUs (Intel Xeon).", "r²SCAN single point with electric field gradients on a coarser k-mesh as a check (10 atoms, 768 k-points): 1.8 min on 4 vCPUs (Intel Xeon).", "r²SCAN single point (10 atoms, 384 k-points): 46 s on 4 vCPUs (AMD EPYC).", "Together these used 16 vCPU-minutes."]}}